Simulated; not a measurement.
{"pair": "Cl–Ru", "atomic_numbers": [17, 44], "series": ["Short-range repulsion between Cl and another atom", "Short-range repulsion between Ru and another atom"], "about": "The energy of two neutral atoms as they're pushed together, over that of the separate atoms in the same method. It sets how an ion scatters and slows in plasma etching, sputtering and implantation. Each value is that of the lowest electronic state found with the nuclei at rest. A real collision can be too fast to stay in that state, and can eject electrons, and in a solid the neighbours change the last few eV.", "method": "All-electron calculations in PySCF, spin-unrestricted, with scalar relativity (spin-free X2C), Gaussian nuclei, density fitting and no spin–orbit coupling. The basis is Dyall's uncontracted all-electron triple-zeta one, to which we added even-tempered diffuse functions, and d and f functions in its gaps. It has no counterpoise correction. Of the functionals, r²SCAN is the main one, and only ωB97M-V has a term for dispersion.", "search": "At each distance r²SCAN searched the spins and the numbers of filled σ, π, δ and φ orbitals, in the like double-zeta basis, with real orbitals and the symmetry C2v. It moved one electron at a time, tried the neighbouring distances' configurations and orbitals, and tried opposite spins on the two atoms. The other methods ranked up to twelve of its configurations within 2 eV of its lowest, in that basis. Its own lowest few and each of theirs were then run in the triple-zeta basis, where each method gives its lowest. They all start from r²SCAN's orbitals, so they can miss a state that it puts higher or lacks, as where Hartree–Fock would part the two spins further, or slide into another of the same symmetry. No solution's stability was tested, so one may be a saddle point, and too high. For each free atom, up to eight within 2 eV were run in every method. A d-block atom was also run from every high-spin filling of its s and d orbitals, and of their hybrids. Under about 100 eV, Hartree–Fock then made a like search of its own for the pair, and gives the lower of its two results. MP2 and CCSD(T) weren't run on that search's states.", "correlated_methods": "CCSD(T) is unrestricted MP2 in the triple-zeta basis, plus the difference between CCSD(T) and MP2 in the double-zeta one, without its highest empty orbitals. For the pair it's the lowest over the configurations that are lowest in r²SCAN, ωB97M-V or MP2. A run with an amplitude over 0.6 has broken down, and isn't counted, for the pair or for an atom. CCSD(T) also needs the same Hartree–Fock determinant in both bases. So under 100 eV it isn't given where a jump in the difference between their MP2 correlation energies suggests otherwise, as at about 0.2% of points. MP2 and CCSD(T) correlate the outer 23 of the 61 electrons, and are given only at distances where a gap still lies between those and the rest. In MP2 tests of four heavy pairs that freeze shallow shells, that raised the repulsion by up to 4% at 20 to 110 eV, and by up to 16% at a few eV.", "formulas": "ZBL, Kr–C and Molière aren't calculations of this pair. They're the general screened Coulomb formulas that simulators of sputtering and implantation use, with the last two on Firsov's screening length, as in SDTrimSP's manual (Mutzke et al., report IPP 2019-02).", "numerical_checks": "A sample of 89 pairs was searched again, about twice as widely. Atoms with open d shells are the hardest to search, and there is one such atom in 39 of those pairs, and two in 14. Of the sample's 1845 distances, the second search was over 0.05 eV lower at 5 (at worst by 0.08 eV, for Mg–La at 2.2 Å, or 4% of its energy of 2.11 eV), and the first at 4 (at worst by 0.12 eV, for Br–Zr at 2 Å, or 7.1% of its energy of -1.67 eV). At 24 test geometries of 12 pairs, a much finer grid, exact integrals on the same density, and dropping fewer nearly dependent functions each moved r²SCAN's repulsion by at most 0.004 eV, and at most 0.7%.", "lab_check": "This sort of pair hasn't been checked against measurements, which we have only for pairs of noble gases. Pairs of noble gases missed our check against 26 curves of 14 pairs, which were fitted to the scattering of fast beams between 1954 and 1974, and mostly come from one review (Leonas, Sov. Phys. Usp. 15, 266 (1973)). At the middles of those curves, from 0.4 to 78 eV, r²SCAN's closest approach is off by a mean 5.4% (the mark was 5%, the signed mean is +3.7% and the worst 13%), CCSD(T)'s by 5.4% and the ZBL formula's by 9.7%. In its changes between pairs, of a mean 0.61 Å, r²SCAN is off by 21% (the mark was a third), with the right sign in 219 of the 222 over 0.1 Å.", "doubts": ["Some of these results are doubtful; see the notes after them."], "free_atoms_in_r²SCAN": {"Cl": {"spin": 1, "highest_filled_level_eV": -8.44}, "Ru": {"spin": 4, "highest_filled_level_eV": -4.29}}, "energies_eV": [{"distance_Å": 0.25, "r²SCAN": 8045.6, "LDA": 8026.6, "PBE0": 8042.0, "ωB97M-V": 8046.1, "Hartree–Fock": 8055.5, "ZBL": 8071.5, "Kr–C": 7989.6, "Molière": 7958.2}, {"distance_Å": 0.3, "r²SCAN": 5322.0, "LDA": 5305.2, "PBE0": 5319.4, "ωB97M-V": 5323.2, "Hartree–Fock": 5332.9, "MP2": 5328.9, "CCSD(T)": 5329.3, "ZBL": 5254.9, "Kr–C": 5242.5, "Molière": 5395.1}, {"distance_Å": 0.35, "r²SCAN": 3704.3, "LDA": 3689.4, "PBE0": 3702.1, "ωB97M-V": 3704.7, "Hartree–Fock": 3715.3, "MP2": 3710.3, "CCSD(T)": 3711.1, "ZBL": 3569.4, "Kr–C": 3581.3, "Molière": 3828.3}, {"distance_Å": 0.4, "r²SCAN": 2584.9, "LDA": 2573.5, "PBE0": 2583.0, "ωB97M-V": 2584.8, "Hartree–Fock": 2591.1, "MP2": 2587.7, "CCSD(T)": 2588.2, "ZBL": 2506.3, "Kr–C": 2522.6, "Molière": 2805.9}, {"distance_Å": 0.45, "r²SCAN": 1845.7, "LDA": 1836.2, "PBE0": 1844.4, "ωB97M-V": 1845.7, "Hartree–Fock": 1851.1, "MP2": 1847.2, "CCSD(T)": 1847.9, "ZBL": 1807.4, "Kr–C": 1821.0, "Molière": 2105.3}, {"distance_Å": 0.5, "r²SCAN": 1356.1, "LDA": 1347.9, "PBE0": 1355.3, "ωB97M-V": 1356.2, "Hartree–Fock": 1361.4, "MP2": 1357.0, "CCSD(T)": 1358.0, "ZBL": 1332.3, "Kr–C": 1341.5, "Molière": 1607.3}, {"distance_Å": 0.6, "r²SCAN": 779.1, "LDA": 772.4, "PBE0": 778.6, "ωB97M-V": 779.4, "Hartree–Fock": 784.5, "MP2": 779.9, "CCSD(T)": 781.0, "ZBL": 762.2, "Kr–C": 764.7, "Molière": 971.8}, {"distance_Å": 0.7, "r²SCAN": 473.1, "LDA": 467.6, "PBE0": 472.7, "ωB97M-V": 473.3, "Hartree–Fock": 478.0, "MP2": 473.8, "CCSD(T)": 474.7, "ZBL": 459.4, "Kr–C": 458.9, "Molière": 607.6}, {"distance_Å": 0.8, "r²SCAN": 290.0, "LDA": 285.1, "PBE0": 289.8, "ωB97M-V": 290.3, "Hartree–Fock": 296.0, "MP2": 290.2, "CCSD(T)": 291.6, "ZBL": 287.8, "Kr–C": 286.3, "Molière": 388.6}, {"distance_Å": 0.9, "r²SCAN": 174.2, "LDA": 170.1, "PBE0": 174.1, "ωB97M-V": 174.4, "Hartree–Fock": 179.7, "MP2": 173.8, "CCSD(T)": 175.3, "ZBL": 185.8, "Kr–C": 184.0, "Molière": 252.7}, {"distance_Å": 1.0, "r²SCAN": 105.6, "LDA": 102.2, "PBE0": 105.6, "ωB97M-V": 105.9, "Hartree–Fock": 110.5, "MP2": 105.1, "CCSD(T)": 106.6, "ZBL": 122.9, "Kr–C": 120.9, "Molière": 166.4}, {"distance_Å": 1.1, "r²SCAN": 64.79, "LDA": 61.83, "PBE0": 64.84, "ωB97M-V": 65.2, "Hartree–Fock": 69.53, "MP2": 64.02, "CCSD(T)": 65.53, "ZBL": 82.96, "Kr–C": 80.91, "Molière": 110.8}, {"distance_Å": 1.2, "r²SCAN": 40.13, "LDA": 37.41, "PBE0": 40.18, "ωB97M-V": 40.42, "Hartree–Fock": 44.76, "MP2": 39.21, "CCSD(T)": 40.7, "ZBL": 57.04, "Kr–C": 54.86, "Molière": 74.31}, {"distance_Å": 1.3, "r²SCAN": 24.69, "LDA": 21.97, "PBE0": 24.76, "ωB97M-V": 24.92, "Hartree–Fock": 29.32, "MP2": 23.62, "CCSD(T)": 25.01, "ZBL": 39.86, "Kr–C": 37.6, "Molière": 50.21}, {"distance_Å": 1.4, "r²SCAN": 14.69, "LDA": 12.11, "PBE0": 14.77, "ωB97M-V": 14.88, "Hartree–Fock": 18.92, "MP2": 13.65, "CCSD(T)": 14.88, "ZBL": 28.28, "Kr–C": 26.0, "Molière": 34.12}, {"distance_Å": 1.5, "r²SCAN": 7.783, "LDA": 5.775, "PBE0": 8.017, "ωB97M-V": 8.137, "Hartree–Fock": 11.7, "MP2": 7.255, "CCSD(T)": 8.175, "ZBL": 20.34, "Kr–C": 18.1, "Molière": 23.31}, {"distance_Å": 1.6, "r²SCAN": 3.232, "LDA": 1.467, "PBE0": 3.478, "ωB97M-V": 3.528, "Hartree–Fock": 6.811, "MP2": 2.928, "CCSD(T)": 3.584, "ZBL": 14.82, "Kr–C": 12.67, "Molière": 16.0}, {"distance_Å": 1.8, "r²SCAN": -1.554, "LDA": -2.976, "PBE0": -1.312, "ωB97M-V": -1.409, "Hartree–Fock": 1.288, "MP2": -1.644, "CCSD(T)": -1.278, "ZBL": 8.133, "Kr–C": 6.295, "Molière": 7.619}, {"distance_Å": 2.0, "r²SCAN": -3.287, "LDA": -4.421, "PBE0": -3.081, "ωB97M-V": -3.302, "Hartree–Fock": -1.269, "MP2": -3.266, "CCSD(T)": -3.082, "ZBL": 4.642, "Kr–C": 3.173, "Molière": 3.674}], "closest_approach": {"about": "The turning point of a head-on collision with that energy in the centre-of-mass frame, by interpolating each method's energies.", "values": [{"energy_eV": 1, "distance_Å": {"r²SCAN": 1.671, "LDA": 1.614, "PBE0": 1.68, "ωB97M-V": 1.68, "Hartree–Fock": 1.816, "MP2": 1.663, "CCSD(T)": 1.683, "ZBL": 2.608, "Kr–C": 2.344, "Molière": 2.363}, "formulas'_errors_in_%_of_r²SCAN's_distance": {"ZBL": 56.1, "Kr–C": 40.3, "Molière": 41.5}, "of_the_methods_but_Hartree–Fock": {"spread_in_%_of_r²SCAN's_distance": 4.1, "against_ZBL": "all stop the atoms closer together"}}, {"energy_eV": 3, "distance_Å": {"r²SCAN": 1.607, "LDA": 1.559, "PBE0": 1.614, "ωB97M-V": 1.615, "Hartree–Fock": 1.721, "MP2": 1.598, "CCSD(T)": 1.617, "ZBL": 2.164, "Kr–C": 2.016, "Molière": 2.056}, "formulas'_errors_in_%_of_r²SCAN's_distance": {"ZBL": 34.7, "Kr–C": 25.5, "Molière": 28.0}, "of_the_methods_but_Hartree–Fock": {"spread_in_%_of_r²SCAN's_distance": 3.6, "against_ZBL": "all stop the atoms closer together"}}, {"energy_eV": 10, "distance_Å": {"r²SCAN": 1.463, "LDA": 1.429, "PBE0": 1.466, "ωB97M-V": 1.468, "Hartree–Fock": 1.531, "MP2": 1.452, "CCSD(T)": 1.469, "ZBL": 1.729, "Kr–C": 1.667, "Molière": 1.726}, "formulas'_errors_in_%_of_r²SCAN's_distance": {"ZBL": 18.2, "Kr–C": 13.9, "Molière": 18.0}, "of_the_methods_but_Hartree–Fock": {"spread_in_%_of_r²SCAN's_distance": 2.7, "against_ZBL": "all stop the atoms closer together"}}, {"energy_eV": 30, "distance_Å": {"r²SCAN": 1.26, "LDA": 1.242, "PBE0": 1.261, "ωB97M-V": 1.262, "Hartree–Fock": 1.295, "MP2": 1.253, "CCSD(T)": 1.263, "ZBL": 1.383, "Kr–C": 1.361, "Molière": 1.434}, "formulas'_errors_in_%_of_r²SCAN's_distance": {"ZBL": 9.7, "Kr–C": 8.0, "Molière": 13.8}, "of_the_methods_but_Hartree–Fock": {"spread_in_%_of_r²SCAN's_distance": 1.6, "against_ZBL": "all stop the atoms closer together"}}, {"energy_eV": 100, "distance_Å": {"r²SCAN": 1.011, "LDA": 1.004, "PBE0": 1.011, "ωB97M-V": 1.012, "Hartree–Fock": 1.021, "MP2": 1.01, "CCSD(T)": 1.013, "ZBL": 1.052, "Kr–C": 1.047, "Molière": 1.125}, "formulas'_errors_in_%_of_r²SCAN's_distance": {"ZBL": 4.0, "Kr–C": 3.5, "Molière": 11.3}, "of_the_methods_but_Hartree–Fock": {"spread_in_%_of_r²SCAN's_distance": 0.9, "against_ZBL": "all stop the atoms closer together"}}, {"energy_eV": 300, "distance_Å": {"r²SCAN": 0.793, "LDA": 0.79, "PBE0": 0.793, "ωB97M-V": 0.793, "Hartree–Fock": 0.797, "MP2": 0.793, "CCSD(T)": 0.794, "ZBL": 0.791, "Kr–C": 0.79, "Molière": 0.86}, "formulas'_errors_in_%_of_r²SCAN's_distance": {"ZBL": -0.3, "Kr–C": -0.4, "Molière": 8.4}, "of_the_methods_but_Hartree–Fock": {"spread_in_%_of_r²SCAN's_distance": 0.6, "against_ZBL": "they disagree on the sign"}}, {"energy_eV": 1000, "distance_Å": {"r²SCAN": 0.553, "LDA": 0.552, "PBE0": 0.553, "ωB97M-V": 0.553, "Hartree–Fock": 0.554, "MP2": 0.554, "CCSD(T)": 0.554, "ZBL": 0.55, "Kr–C": 0.551, "Molière": 0.594}, "formulas'_errors_in_%_of_r²SCAN's_distance": {"ZBL": -0.6, "Kr–C": -0.4, "Molière": 7.4}, "of_the_methods_but_Hartree–Fock": {"spread_in_%_of_r²SCAN's_distance": 0.3, "against_ZBL": "all stop the atoms farther apart"}}, {"energy_eV": 3000, "distance_Å": {"r²SCAN": 0.379, "LDA": 0.3785, "PBE0": 0.3789, "ωB97M-V": 0.379, "Hartree–Fock": 0.3794, "MP2": 0.3792, "CCSD(T)": 0.3793, "ZBL": 0.3741, "Kr–C": 0.3748, "Molière": 0.3889}, "formulas'_errors_in_%_of_r²SCAN's_distance": {"ZBL": -1.3, "Kr–C": -1.1, "Molière": 2.6}, "of_the_methods_but_Hartree–Fock": {"spread_in_%_of_r²SCAN's_distance": 0.2, "against_ZBL": "all stop the atoms farther apart"}}]}, "momentum_transfer_cross_section": {"about": "The classical scattering integral of 1 − cos θ over the impact area, at that energy in the centre-of-mass frame, by our own quadrature. A calculated curve counts only where it's positive, so the pair's attraction is left out. The nuclear stopping is the energy that the moving atom loses to one at rest, integrated over the impact area, and so is that area times half its loss in a head-on collision. It's for the elements' mean masses, and leaves out electronic stopping.", "values": [{"energy_eV": 100, "area_Å²": {"r²SCAN": 3.72, "LDA": 3.66, "PBE0": 3.72, "ωB97M-V": 3.73, "Hartree–Fock": 3.82, "MP2": 3.7, "CCSD(T)": 3.74, "ZBL": 4.11, "Kr–C": 4.06, "Molière": 4.63}, "formulas'_errors_in_%_of_r²SCAN's_area": {"ZBL": 10.4, "Kr–C": 9.1, "Molière": 24.3}, "nuclear_stopping": {"Cl on Ru": {"energy_in_the_laboratory_eV": 135, "eV_Å²": {"r²SCAN": 193.0, "ZBL": 214.0}}, "Ru on Cl": {"energy_in_the_laboratory_eV": 385, "eV_Å²": {"r²SCAN": 551.0, "ZBL": 609.0}}}}, {"energy_eV": 300, "area_Å²": {"r²SCAN": 2.35, "LDA": 2.33, "PBE0": 2.35, "ωB97M-V": 2.35, "Hartree–Fock": 2.38, "MP2": 2.35, "CCSD(T)": 2.36, "ZBL": 2.4, "Kr–C": 2.39, "Molière": 2.81}, "formulas'_errors_in_%_of_r²SCAN's_area": {"ZBL": 1.9, "Kr–C": 1.6, "Molière": 19.5}, "nuclear_stopping": {"Cl on Ru": {"energy_in_the_laboratory_eV": 405, "eV_Å²": {"r²SCAN": 367.0, "ZBL": 373.0}}, "Ru on Cl": {"energy_in_the_laboratory_eV": 1155, "eV_Å²": {"r²SCAN": 1050.0, "ZBL": 1060.0}}}}, {"energy_eV": 1000, "area_Å²": {"r²SCAN": 1.24, "LDA": 1.23, "PBE0": 1.24, "ωB97M-V": 1.24, "Hartree–Fock": 1.24, "MP2": 1.24, "CCSD(T)": 1.24, "ZBL": 1.21, "Kr–C": 1.21, "Molière": 1.43}, "formulas'_errors_in_%_of_r²SCAN's_area": {"ZBL": -2.2, "Kr–C": -2.0, "Molière": 15.8}, "nuclear_stopping": {"Cl on Ru": {"energy_in_the_laboratory_eV": 1351, "eV_Å²": {"r²SCAN": 643.0, "ZBL": 629.0}}, "Ru on Cl": {"energy_in_the_laboratory_eV": 3851, "eV_Å²": {"r²SCAN": 1830.0, "ZBL": 1790.0}}}}, {"energy_eV": 3000, "area_Å²": {"r²SCAN": 0.601, "LDA": 0.599, "PBE0": 0.601, "ωB97M-V": 0.601, "Hartree–Fock": 0.602, "MP2": 0.602, "CCSD(T)": 0.602, "ZBL": 0.588, "Kr–C": 0.592, "Molière": 0.665}, "formulas'_errors_in_%_of_r²SCAN's_area": {"ZBL": -2.1, "Kr–C": -1.6, "Molière": 10.6}, "nuclear_stopping": {"Cl on Ru": {"energy_in_the_laboratory_eV": 4052, "eV_Å²": {"r²SCAN": 937.0, "ZBL": 917.0}}, "Ru on Cl": {"energy_in_the_laboratory_eV": 11553, "eV_Å²": {"r²SCAN": 2670.0, "ZBL": 2610.0}}}}]}, "electronic_states": {"about": "In r²SCAN. The screening is the energy as a share of the bare nuclei's repulsion. The spin is the excess of electrons with one spin over those with the other, or 2S. Where S² is well over S(S + 1), the determinant mixes several spin states, and its spin needn't be the true ground state's. Other methods' spins are given where their lowest configuration's differs. A dipole is positive if the second atom's end is. The next configuration's energy is over the lowest's, and is given only where one that was run lies within 1 eV. It has to differ in its numbers of σ, π, δ or φ electrons, or of doubly filled orbitals.", "values": [{"distance_Å": 0.25, "screening": 0.187, "electrons": "24 σ, 27 π, 10 δ", "spin": 3, "S²": 3.79, "highest_filled_level_eV": -5.57, "dipole_D": -0.23, "starts_tried": 23}, {"distance_Å": 0.3, "screening": 0.148, "electrons": "25 σ, 27 π, 9 δ", "spin": 3, "S²": 4.34, "highest_filled_level_eV": -5.25, "dipole_D": -0.41, "starts_tried": 20}, {"distance_Å": 0.35, "screening": 0.12, "electrons": "26 σ, 27 π, 8 δ", "spin": 1, "S²": 1.03, "highest_filled_level_eV": -5.91, "dipole_D": -1.3, "next_configuration_eV": 0.74, "starts_tried": 15}, {"distance_Å": 0.4, "screening": 0.096, "electrons": "26 σ, 27 π, 8 δ", "spin": 1, "S²": 0.78, "highest_filled_level_eV": -5.41, "dipole_D": -0.95, "starts_tried": 13}, {"distance_Å": 0.45, "screening": 0.0771, "electrons": "26 σ, 27 π, 8 δ", "spin": 1, "S²": 0.77, "highest_filled_level_eV": -5.59, "dipole_D": -0.91, "next_configuration_eV": 0.68, "starts_tried": 12}, {"distance_Å": 0.5, "screening": 0.0629, "electrons": "25 σ, 28 π, 8 δ", "spin": 1, "S²": 0.76, "highest_filled_level_eV": -5.81, "dipole_D": 0.64, "next_configuration_eV": 0.68, "starts_tried": 6}, {"distance_Å": 0.6, "screening": 0.0434, "electrons": "25 σ, 28 π, 8 δ", "spin": 1, "S²": 0.76, "highest_filled_level_eV": -5.62, "dipole_D": 1.53, "starts_tried": 6}, {"distance_Å": 0.7, "screening": 0.0307, "electrons": "25 σ, 28 π, 8 δ", "spin": 1, "S²": 0.76, "highest_filled_level_eV": -5.86, "dipole_D": 2.48, "starts_tried": 7}, {"distance_Å": 0.8, "screening": 0.0215, "electrons": "26 σ, 27 π, 8 δ", "spin": 1, "S²": 0.75, "highest_filled_level_eV": -5.02, "dipole_D": 3.4, "next_configuration_eV": 0.89, "starts_tried": 12}, {"distance_Å": 0.9, "screening": 0.0146, "electrons": "26 σ, 27 π, 8 δ", "spin": 1, "S²": 0.76, "highest_filled_level_eV": -4.2, "dipole_D": 3.27, "next_configuration_eV": 0.53, "starts_tried": 10}, {"distance_Å": 1.0, "screening": 0.0098, "electrons": "27 σ, 26 π, 8 δ", "spin": 3, "S²": 3.76, "highest_filled_level_eV": -4.49, "dipole_D": -0.52, "spin_in_other_methods": {"ωB97M-V": 1}, "next_configuration_eV": 0.33, "starts_tried": 11}, {"distance_Å": 1.1, "screening": 0.00662, "electrons": "27 σ, 26 π, 8 δ", "spin": 3, "S²": 3.76, "highest_filled_level_eV": -5.09, "dipole_D": 0.52, "starts_tried": 15}, {"distance_Å": 1.2, "screening": 0.00447, "electrons": "27 σ, 26 π, 8 δ", "spin": 3, "S²": 3.76, "highest_filled_level_eV": -4.83, "dipole_D": 0.92, "next_configuration_eV": 0.43, "starts_tried": 17}, {"distance_Å": 1.3, "screening": 0.00298, "electrons": "27 σ, 26 π, 8 δ", "spin": 3, "S²": 3.76, "highest_filled_level_eV": -4.7, "dipole_D": 0.99, "spin_in_other_methods": {"LDA": 1, "MP2": 1, "CCSD(T)": 1}, "next_configuration_eV": 0.1, "starts_tried": 18}, {"distance_Å": 1.4, "screening": 0.00191, "electrons": "27 σ, 26 π, 8 δ", "spin": 3, "S²": 3.76, "highest_filled_level_eV": -4.39, "dipole_D": 1.0, "spin_in_other_methods": {"LDA": 1, "MP2": 1, "CCSD(T)": 1}, "next_configuration_eV": 0.04, "starts_tried": 21}, {"distance_Å": 1.5, "screening": 0.00108, "electrons": "28 σ, 26 π, 7 δ", "spin": 3, "S²": 3.77, "highest_filled_level_eV": -4.95, "dipole_D": 1.3, "next_configuration_eV": 0.32, "starts_tried": 21}, {"distance_Å": 1.6, "screening": 0.00048, "electrons": "28 σ, 26 π, 7 δ", "spin": 3, "S²": 3.77, "highest_filled_level_eV": -4.87, "dipole_D": 1.49, "next_configuration_eV": 0.51, "starts_tried": 20}, {"distance_Å": 1.8, "screening": -0.00026, "electrons": "28 σ, 26 π, 7 δ", "spin": 3, "S²": 3.77, "highest_filled_level_eV": -4.75, "dipole_D": 2.15, "next_configuration_eV": 0.41, "starts_tried": 24}, {"distance_Å": 2.0, "screening": -0.00061, "electrons": "28 σ, 26 π, 7 δ", "spin": 3, "S²": 3.76, "highest_filled_level_eV": -4.74, "dipole_D": 3.1, "spin_in_other_methods": {"Hartree–Fock": 5}, "next_configuration_eV": 0.15, "starts_tried": 25}]}, "convergence_with_the_basis": [{"distance_Å": 0.4, "r²SCAN_eV": {"double_zeta": 2603.1, "triple_zeta": 2584.9, "quadruple_zeta": 2582.7}, "triple_over_quadruple_in_%": 0.1}, {"distance_Å": 0.8, "r²SCAN_eV": {"double_zeta": 293.8, "triple_zeta": 290.0, "quadruple_zeta": 289.4}, "triple_over_quadruple_in_%": 0.2}, {"distance_Å": 1.3, "r²SCAN_eV": {"double_zeta": 25.66, "triple_zeta": 24.69, "quadruple_zeta": 24.6}, "triple_over_quadruple_in_%": 0.4}, {"distance_Å": 1.6, "r²SCAN_eV": {"double_zeta": 3.508, "triple_zeta": 3.232, "quadruple_zeta": 3.209}, "triple_over_quadruple_in_%": 0.7}], "against_VASP": {"about": "How close VASP's PAW files can come. These are other runs than those above: r²SCAN without spin and with Fermi smearing of 0.3 eV, for the pair and its atoms, so that both codes treat spin and occupations alike. The values are free energies. VASP had its PBE-made files, a cubic box of 11 Å and the stated cutoff. Its error is against PySCF with all electrons, and includes those of its frozen cores, its overlapping spheres, its cutoff and its box, and that of PySCF's basis. The box's reached 3.5% in tests with Cs, at 3 eV. VASP's error is given as a percentage only where the all-electron repulsion is over 3 eV. A null is a run that didn't converge or finish, as VASP's may not where its spheres overlap far.", "values": [{"distance_Å": 0.9, "all_electrons_eV": 172.7, "VASP_eV": {"Cl and Ru at 400 eV": 112.1, "Cl and Ru_pv at 400 eV": 144.2, "Cl_h and Ru_sv_GW at 900 eV": 148.7}, "error_in_%": {"Cl and Ru at 400 eV": -35.1, "Cl and Ru_pv at 400 eV": -16.5, "Cl_h and Ru_sv_GW at 900 eV": -13.9}}, {"distance_Å": 1.0, "all_electrons_eV": 104.3, "VASP_eV": {"Cl and Ru at 400 eV": 77.52, "Cl and Ru_pv at 400 eV": 93.38, "Cl_h and Ru_sv_GW at 900 eV": 94.05}, "error_in_%": {"Cl and Ru at 400 eV": -25.7, "Cl and Ru_pv at 400 eV": -10.5, "Cl_h and Ru_sv_GW at 900 eV": -9.8}}, {"distance_Å": 1.1, "all_electrons_eV": 63.93, "VASP_eV": {"Cl and Ru at 400 eV": 54.42, "Cl and Ru_pv at 400 eV": 60.94, "Cl_h and Ru_sv_GW at 900 eV": 60.05}, "error_in_%": {"Cl and Ru at 400 eV": -14.9, "Cl and Ru_pv at 400 eV": -4.7, "Cl_h and Ru_sv_GW at 900 eV": -6.1}}, {"distance_Å": 1.2, "all_electrons_eV": 38.92, "VASP_eV": {"Cl and Ru at 400 eV": 38.08, "Cl and Ru_pv at 400 eV": 39.32, "Cl_h and Ru_sv_GW at 900 eV": 37.74}, "error_in_%": {"Cl and Ru at 400 eV": -2.2, "Cl and Ru_pv at 400 eV": 1.0, "Cl_h and Ru_sv_GW at 900 eV": -3.0}}, {"distance_Å": 1.3, "all_electrons_eV": 23.18, "VASP_eV": {"Cl and Ru at 400 eV": 25.17, "Cl and Ru_pv at 400 eV": 24.08, "Cl_h and Ru_sv_GW at 900 eV": 22.88}, "error_in_%": {"Cl and Ru at 400 eV": 8.6, "Cl and Ru_pv at 400 eV": 3.9, "Cl_h and Ru_sv_GW at 900 eV": -1.3}}, {"distance_Å": 1.4, "all_electrons_eV": 13.09, "VASP_eV": {"Cl and Ru at 400 eV": 14.87, "Cl and Ru_pv at 400 eV": 13.62, "Cl_h and Ru_sv_GW at 900 eV": 13.01}, "error_in_%": {"Cl and Ru at 400 eV": 13.6, "Cl and Ru_pv at 400 eV": 4.1, "Cl_h and Ru_sv_GW at 900 eV": -0.6}}, {"distance_Å": 1.5, "all_electrons_eV": 6.527, "VASP_eV": {"Cl and Ru at 400 eV": 7.493, "Cl and Ru_pv at 400 eV": 6.703, "Cl_h and Ru_sv_GW at 900 eV": 6.481}, "error_in_%": {"Cl and Ru at 400 eV": 14.8, "Cl and Ru_pv at 400 eV": 2.7, "Cl_h and Ru_sv_GW at 900 eV": -0.7}}, {"distance_Å": 1.6, "all_electrons_eV": 2.241, "VASP_eV": {"Cl and Ru at 400 eV": 2.644, "Cl and Ru_pv at 400 eV": 2.237, "Cl_h and Ru_sv_GW at 900 eV": 2.2}}, {"distance_Å": 1.8, "all_electrons_eV": -2.263, "VASP_eV": {"Cl and Ru at 400 eV": -2.223, "Cl and Ru_pv at 400 eV": -2.321, "Cl_h and Ru_sv_GW at 900 eV": -2.294}}, {"distance_Å": 2.0, "all_electrons_eV": -3.875, "VASP_eV": {"Cl and Ru at 400 eV": -3.882, "Cl and Ru_pv at 400 eV": -3.902, "Cl_h and Ru_sv_GW at 900 eV": -3.894}}, {"distance_Å": 2.2, "all_electrons_eV": -4.178, "VASP_eV": {"Cl and Ru at 400 eV": -4.191, "Cl and Ru_pv at 400 eV": -4.185, "Cl_h and Ru_sv_GW at 900 eV": -4.186}}]}, "notes_on_the_results": {"doubts": ["At 0.3 Å a coupled-cluster amplitude is over 0.25, so one determinant describes the pair poorly, and MP2 and CCSD(T) are less sure there."]}, "run_times": ["a free atom's levels in PySCF, in r²SCAN and then Hartree–Fock, to choose its frozen core, 2 runs (1 atoms): 2 to 31 s each on 16 vCPUs (AMD EPYC).", "all-electron runs of a free atom in PySCF: a search of its configurations in r²SCAN, and then LDA, PBE0, ωB97M-V, Hartree–Fock, MP2 and CCSD(T), 2 runs (1 atoms): 6 to 129 s each on 16 vCPUs (AMD EPYC).", "all-electron runs of the pair at each distance in PySCF: a search of its configurations in r²SCAN, and then LDA, PBE0, ωB97M-V, Hartree–Fock, MP2 and CCSD(T) (2 atoms): 1,577 s on 32 vCPUs (AMD EPYC).", "a search of the pair's configurations, in all-electron Hartree–Fock in PySCF (2 atoms): 881 s on 16 vCPUs (Intel Xeon).", "all-electron runs of a free atom in PySCF, from each high-spin filling of its s and d orbitals: r²SCAN, LDA, PBE0, ωB97M-V, Hartree–Fock, MP2 and CCSD(T) (1 atoms): 512 s on 16 vCPUs (AMD EPYC).", "all-electron r²SCAN single points without spin in PySCF, of the pair and its atoms (2 atoms): 118 s on 16 vCPUs (AMD EPYC)."]}